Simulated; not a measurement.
{"formula": "CaMgO2", "space_group": "Pmmn", "property": "large polarons", "method": {"name": "r²SCAN, by Fröhlich's model and Feynman's solution of it, from the band masses, the Born charges and the vibrations at Γ", "program": "dft", "known_error": "In our tests on six simple semiconductors and halides, the electrons' coupling lay within 20% of the value that follows from measurements in five (listed by Devreese, arXiv:cond-mat/0004497) and was half of it in CuCl (whose measured phonon we took from memory), and holes, edges of d or f bands and compounds of Pb, Bi or Po weren't tested."}, "notes": ["Masses are in electron masses, at the polar phonons' energy from each band edge, and α is the Fröhlich coupling. The model leaves out short-range forces, which can trap a carrier whatever its α.", "Here k is in the reciprocal vectors of the cell that is given.", "The remaining notes are on the crystal's structure and ground state.", "The gap in r²SCAN is typically 20 to 30% too narrow, by our tests."], "values": {"electron_frohlich_coupling": null, "electron_polaron_binding_meV": null, "electron_polaron_mass_m_e": null, "hole_frohlich_coupling": 4.69, "hole_polaron_binding_meV": 325, "hole_polaron_mass_m_e": 6.2, "mean_longitudinal_polar_phonon_meV": 64}, "structure": {"origin_choice": 2, "cell": {"a": 3.148, "b": 4.598, "c": 6.398}, "sites": [["Ca", "2a", 0.25, 0.25, 0.1347], ["Mg", "2a", 0.25, 0.25, 0.6162], ["O", "2b", 0.25, 0.75, 0.147], ["O", "2b", 0.25, 0.75, 0.6022]], "relaxed_in": "r²SCAN", "starting_structure": "a calculated one from the Open Quantum Materials Database"}, "ground_state": {"method": "r²SCAN", "program": "dft", "energy_above_hull_meV_per_atom": 95, "magnetic_order": "none"}, "notes_on_the_results": {"notes": ["ε∞ is 3.37 and ε₀ is 27.0, and 1/ε∞ − 1/ε₀, as a mean over directions, is 0.250. The longitudinal polar modes that screen most lie between 28 and 81 meV.", "Electrons, at Γ: the conductivity mass is 0.75, and α uses ⟨√m⟩² = 0.79. Summed over the polar modes, α is 3.35, and with a mean phonon of 64 meV the length √(ħ/2mω) is 8.7 Å. The polaron is bound by 225 meV, and its mass is 1.7. By direction and band, the masses run from about 0.45 to 1.6 or more, so one mass stands for them only roughly. None of these numbers for the electrons counts as a value, since in r²SCAN another valley at a point near k = (0.5, 0, 0), or a flat stretch of the band, lies within 0.05 eV of their edge, and the model leaves that out.", "Holes, at Γ: the conductivity mass is 1.6, and α uses ⟨√m⟩² = 1.6, over 2 bands. Summed over the polar modes, α is 4.69, and with a mean phonon of 65 meV the length √(ħ/2mω) is 6.0 Å. The polaron is bound by 325 meV, and its mass is 6.2. With the band's anisotropy, the coupling adds to the polaron's mass, to first order, as α = 5.26 would in a round band. The bands' mixing, which is left out, would make the polaron heavier. By direction and band, the masses run from about 0.42 to 3.4 or more, so one mass stands for them only roughly. The band is no ellipsoid, and by a rough estimate its warping could change the polaron's mass by a tenth to a fifth.", "Each band within 0.12 eV of an edge is calculated out to 0.4 Å⁻¹ from it, and interpolated smoothly between the calculated directions. The conductivity mass is from the carriers' mean squared speed in those bands, by Boltzmann's weights. Their kT is set to two fifths of the phonons' energy, so that a parabolic band's current would be carried at that energy.", "For the coupling and the range of masses, a band is taken as a parabola in each direction, which understates α and the polaron's mass where it flattens further out. Where it doesn't reach the phonons' energy, the parabola is fitted where it comes nearest to that, and is rough. In the coupling, a split-off band counts by its Boltzmann factor at 300 K, or is left out if it's over 0.04 eV away and flat in some direction. A polaron's mass is the conductivity mass times the factor that Feynman's whole solution gives for the ellipsoid that best fits its band."]}, "run_times": {"this_property": ["r²SCAN DFPT Γ-point phonons, permittivity and Born charges with their ground state (8 atoms, 96 k-points, further k-points of its own for the field's response): 12 s on 16 vCPUs (AMD EPYC).", "r²SCAN single point with band energies, 4 runs (8 atoms, 96 k-points): from 5 s (bands at 4 k-points) to 8 s (bands at 56 k-points) on 4 vCPUs, summing to 24 s.", "Together these used 4.8 vCPU-minutes."]}}